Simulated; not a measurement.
{"subject": "A step of wet etching: the Si–Si bond of SiH₂(SiH₃)–SiH₃, attacked in water by water, helped by H₃PO₄, with 3 further water molecules", "context": "The cluster is a free molecule that stands for one site of silicon, with no lattice to hold it. The etchant is met in hot phosphoric acid. Clusters and etchants are crossed systematically, so this needn't be a workable etch, and one step's rate isn't a film's etch rate.", "cluster_smiles": "[SiH3][SiH2:1][SiH3:2]", "etchant_smiles": "[OH2:3].OP(O)(O)=O", "numbered_atoms": "1 is the centre, 2 leaves it, and 3 or an atom like it attacks. Protons on N, O, S and halogens are free to move, so the names are of the starting forms.", "total_charge": 0, "method": {"search": "A learned potential (OrbMol-v2), with a correction for the solvent that we fitted to DFT, searched at random for the complexes, intermediates and saddles, with protons passing directly or by way of the other molecules. It kept only paths on which the named etchant breaks the named bond, though a water may bind the centre too, and which leave the cluster's other bonds whole. So an attack by another of the molecules, on another bond or on a capping group may be faster. Most of that search ran on a quicker network that we taught to copy the potential, which then refined the lowest. All structures are closed shells, so no path by way of radicals, or of the solid's own electrons and holes, was searched.", "structures_and_vibrations": "B3LYP-D4 in PySCF, in a C-PCM continuum of water with SMD's radii (but at least 2 Å for metals), then converged the lowest candidates, followed each saddle downhill to both its ends by relaxations in short steps, and gave the vibrations, by differences of its forces. Its basis is def2-SVP on H to F, and def2-TZVP on heavier atoms without the main groups' f functions, with diffuse functions on N, chalcogens and halogens. Every structure, vibration and energy here is from DFT or beyond. ", "energies": "Final energies are single points by PySCF, in the def2-TZVPD basis with density fitting, in SMD's continuum of water at 25 °C, with SMD18's radii for Br and I and at least 2 Å for each metal. Elements past Kr have def2's scalar-relativistic core potentials, and there is no other relativity, no spin–orbit coupling and no counterpoise correction. The second continuum is C-PCM, with 1.2 times the van der Waals radii (1.32 Å for H, and at least 2.4 Å for metals) and no surface tensions. The values in a vacuum are on the same structures. There most ions with two or more negative charges don't bind their last electrons, which only the basis holds in. CCSD(T) is a composite estimate of its basis limit in a vacuum, with ωB97M-V's solvation energy added: Hartree–Fock in quadruple zeta, MP2's correlation extrapolated from triple and quadruple zeta (both by PySCF), and Psi4's DLPNO-CCSD(T) less its local MP2 in triple zeta, with its normal cut-offs, but for a tight one on pairs and looser ones on triples. The bases are jun-cc-pV(n+d)Z for H, B to F and Al to Cl, cc-pwCVnZ for the d block, and aug-cc-pwCVnZ less its highest diffuse shell for the heavier p block, with core potentials from Cu on. The d block's outer cores and the heavier p block's d shells are correlated, and other cores are frozen. On 14 small reactions of ours, the local approximation was 0.014 eV (0.6% of their mean size) from canonical CCSD(T) on average, and at most 0.04 eV (3%), and bound every complex a little too weakly.", "charges_and_bond_orders": "Charges, Wiberg's bond orders (both in intrinsic atomic orbitals) and frontier levels are ωB97M-V's in SMD. Atoms are numbered by their lines in that point's own structure, and angles are in degrees.", "free_energies": "A free energy adds to each method's energy the zero-point and thermal terms of a rigid rotor and harmonic oscillator, with Grimme's free-rotor entropy for soft modes, at 1 mol/L. Each state is the lowest arrangement that was found for it, with no symmetry number or entropy of conformers, so values are for one bond. Changes of conformer and of hydrogen bonds, the moves of protons away from an intermediate's centre or within the reactants' and products' complexes, and a metal's uptake of water are all taken to be fast.", "barriers_and_rates": "The barrier is the largest rise in free energy along the path, from the separate reactants, their complex, or any intermediate that is reached before that rise's top. B3LYP-D4, with estimated thermal terms, judges which minima off the path are so reached. But where such a minimum seemed deep enough to raise the barrier, and its way in lay within about 30 kJ/mol of that top, ωB97M-V at 25 °C settles it for all methods. Every method's barrier is along the path that is lowest by ωB97M-V, which needn't be its own lowest. Rates are Eyring's, with no tunnelling or recrossing. The continuum is that of pure water at 25 °C at every temperature, which is a rough stand-in for a hot or concentrated bath, and its own entropy is counted in the energy. Bringing molecules together costs a gas's entropy here, so a barrier from the separate reactants probably grows too fast with temperature, by roughly 15 kJ/mol in 100 K, and these rates give no reliable activation energy."}, "known_errors": "These calculations missed their check against measurements, in every method. On 31 measured rates of molecules in water, ωB97M-V's barriers are 13 kJ/mol (17%) off on average, which is over a hundredfold in rate. It orders 49 of 53 clearly different pairs of molecules' rates rightly, but its differences are about as far off as the measured ones are large. Against 19 etch rates of Si, Ge and their compounds, each taken as one site's barrier, it's 27 kJ/mol (30%) off, and orders only 16 of 21 clear pairs rightly, so it doesn't predict selectivities. Its 22 activation energies are 30 kJ/mol (51%) too low on average. No molecule tested an oxidation, fluoride's attack on Si, or any bond of Si or Ge but Si–O, and nothing tested HfO₂, ZrO₂, a low-k film or any III–V compound but AlN. For Si–Si and Si–H bonds, ωB97M-V's barriers are 4 kJ/mol (5%) off on average against five etch rates of silicon, in baths with no oxidant. Water's own path also runs in such a bath, so a barrier above water's doesn't mean that this etchant slows the step. In our own tests, three new searches in place of the one, with an earlier and less thorough way of following them up, moved 102 barriers by 4 kJ/mol (6%) on average, 13 of them by over 10, and by at most 26. Converging and vibrating the structures again in a triple-zeta basis on every atom moved 21 smaller cases' barriers by 1.2 kJ/mol (1.4%) on average, and by at most 4. The forces leave out the grid's response. Adding it, on a finer grid, moved 34 structures' free energies by 0.3 kJ/mol on average (0.4% of a typical barrier), and by at most 3.", "separate_reactants": {"about": "The zero of every level is the cluster alone at 1 mol/L, and the etchant together with its waters at 1 mol/L, each in the continuum.", "cluster": {"centre": "Si2", "centre's_charge": 0.2, "centre's_neighbours": [{"atoms": "Si2–Si3", "group": "SiH₃, which leaves", "length_ang": 2.348, "bond_order": 1.01, "charge": 0.4}, {"atoms": "Si2–Si1", "group": "SiH₃", "length_ang": 2.347, "bond_order": 1.01, "charge": 0.4, "angle_from_the_leaving_atom": 111}, {"atoms": "Si2–H7", "group": "H", "length_ang": 1.489, "bond_order": 0.96, "charge": -0.11, "angle_from_the_leaving_atom": 110}, {"atoms": "Si2–H8", "group": "H", "length_ang": 1.489, "bond_order": 0.96, "charge": -0.11, "angle_from_the_leaving_atom": 110}], "highest_filled_eV": -9.796, "lowest_empty_eV": 1.121}, "etchant_with_its_waters": {"molecules": "H₃PO₄ + 4 H₂O", "highest_filled_eV": -11.133}}, "mechanism": "direct: no adduct of the new group was found to lie on the path", "lowest_path_found": [{"point": "the reactants' complex", "molecules": "H₃PO₄ + Si₃H₈ + 4 H₂O", "free_energy_at_25_C_kJ_per_mol": {"ωB97M-V": 25.7, "PBE0-D3(BJ)": 24.9, "r²SCAN-D4": 27.1, "LC-ωPBE-D3(BJ)": 23.1, "ωB97M-V in C-PCM": 34.3}, "energy_without_thermal_terms_by_ωB97M-V_kJ_per_mol": -26.1, "centre": "Si2", "centre's_charge": 0.2, "centre's_neighbours": [{"atoms": "Si2–Si3", "group": "SiH₃, which leaves", "length_ang": 2.346, "bond_order": 1.01, "charge": 0.39}, {"atoms": "Si2–Si1", "group": "SiH₃", "length_ang": 2.351, "bond_order": 1.0, "charge": 0.4, "angle_from_the_leaving_atom": 112}, {"atoms": "Si2–H16", "group": "H", "length_ang": 1.491, "bond_order": 0.96, "charge": -0.12, "angle_from_the_leaving_atom": 107}, {"atoms": "Si2–H17", "group": "H", "length_ang": 1.483, "bond_order": 0.96, "charge": -0.11, "angle_from_the_leaving_atom": 110}]}, {"point": "saddle 1", "what": "Between the two ends of its descents, Si2–O11 forms, Si2–Si3 breaks, H23 moves from O5 to O10, H24 moves from O10 to Si3 and H28 moves from O11 to O9.", "unstable_mode_per_cm": "71i", "that_mode_mostly_changes": ["Si2–Si3", "Si3–H24"], "free_energy_at_25_C_kJ_per_mol": {"ωB97M-V": 143.0, "PBE0-D3(BJ)": 140.2, "r²SCAN-D4": 139.7, "LC-ωPBE-D3(BJ)": 149.8, "ωB97M-V in C-PCM": 151.4}, "energy_without_thermal_terms_by_ωB97M-V_kJ_per_mol": 92.8, "centre": "Si2", "centre's_charge": 0.67, "centre's_neighbours": [{"atoms": "Si2–Si3", "group": "SiH₃, which leaves", "length_ang": 2.926, "bond_order": 0.39, "charge": -0.12}, {"atoms": "Si2–Si1", "group": "SiH₃", "length_ang": 2.335, "bond_order": 0.99, "charge": 0.35, "angle_from_the_leaving_atom": 83}, {"atoms": "Si2–O11", "group": "OH", "length_ang": 1.765, "bond_order": 0.53, "charge": -0.88, "hydrogen_bonds_accepted": 1, "angle_from_the_leaving_atom": 175}, {"atoms": "Si2–H16", "group": "H", "length_ang": 1.477, "bond_order": 0.9, "charge": -0.18, "angle_from_the_leaving_atom": 83}, {"atoms": "Si2–H17", "group": "H", "length_ang": 1.484, "bond_order": 0.91, "charge": -0.15, "angle_from_the_leaving_atom": 74}], "other_changing_bonds": [{"atoms": "Si3–H24", "length_ang": 2.403, "bond_order": 0.09}, {"atoms": "O5–H23", "length_ang": 1.436, "bond_order": 0.23}, {"atoms": "O9–H28", "length_ang": 1.031, "bond_order": 0.64}, {"atoms": "O10–H23", "length_ang": 1.056, "bond_order": 0.59}, {"atoms": "O11–H28", "length_ang": 1.535, "bond_order": 0.19}], "other_imaginary_modes_counted_as_real_per_cm": ["25i"]}, {"point": "the products' complex", "molecules": "H₃PO₄ + Si₂H₆O + SiH₄ + 3 H₂O", "free_energy_at_25_C_kJ_per_mol": {"ωB97M-V": -32.5, "PBE0-D3(BJ)": -14.8, "r²SCAN-D4": -23.0, "LC-ωPBE-D3(BJ)": -23.9, "ωB97M-V in C-PCM": -25.9}, "energy_without_thermal_terms_by_ωB97M-V_kJ_per_mol": -79.7, "centre": "Si2", "centre's_charge": 0.85, "centre's_neighbours": [{"atoms": "Si2–Si3", "group": "SiH₄, which leaves", "length_ang": 4.705, "bond_order": 0, "charge": 0.56}, {"atoms": "Si2–Si1", "group": "SiH₃", "length_ang": 2.354, "bond_order": 0.97, "charge": 0.34}, {"atoms": "Si2–O11", "group": "OH", "length_ang": 1.67, "bond_order": 0.73, "charge": -0.88, "hydrogen_bonds_accepted": 1}, {"atoms": "Si2–H16", "group": "H", "length_ang": 1.488, "bond_order": 0.92, "charge": -0.16}, {"atoms": "Si2–H17", "group": "H", "length_ang": 1.482, "bond_order": 0.93, "charge": -0.15}]}], "barrier": {"at_25_C_kJ_per_mol": {"ωB97M-V": 143.0, "PBE0-D3(BJ)": 140.2, "r²SCAN-D4": 139.7, "LC-ωPBE-D3(BJ)": 149.8, "ωB97M-V in C-PCM": 151.4}, "range_over_the_methods_kJ_per_mol": 11.7, "that_range_as_percent_of_ωB97M-V's_barrier": 8, "by_ωB97M-V_it_runs": "from the separate reactants to saddle 1", "its_parts_by_ωB97M-V_kJ_per_mol": {"energy_in_a_vacuum": 124.7, "the_continuum": -31.9, "zero_point_energy": -1.0, "thermal_enthalpy": 0.1, "minus_T_times_entropy": 51.1}, "the_same_rise_by_the_structures'_B3LYP-D4_kJ_per_mol": 158.7}, "rates": [{"celsius": 25, "barrier_by_ωB97M-V_kJ_per_mol": 143.0, "log10_of_the_rate_per_second_with_1_mol_per_L_of_etchant": {"ωB97M-V": -12.3, "PBE0-D3(BJ)": -11.8, "r²SCAN-D4": -11.7, "LC-ωPBE-D3(BJ)": -13.4, "ωB97M-V in C-PCM": -13.7}, "log10_of_the_dilute_rate_constant_from_the_separate_reactants_by_ωB97M-V_L_per_mol_s": -12.3}, {"celsius": 80, "barrier_by_ωB97M-V_kJ_per_mol": 153.0, "log10_of_the_rate_per_second_with_1_mol_per_L_of_etchant": {"ωB97M-V": -9.8, "PBE0-D3(BJ)": -9.4, "r²SCAN-D4": -9.3, "LC-ωPBE-D3(BJ)": -10.8, "ωB97M-V in C-PCM": -11.0}}, {"celsius": 160, "barrier_by_ωB97M-V_kJ_per_mol": 167.8, "log10_of_the_rate_per_second_with_1_mol_per_L_of_etchant": {"ωB97M-V": -7.3, "PBE0-D3(BJ)": -6.9, "r²SCAN-D4": -6.9, "LC-ωPBE-D3(BJ)": -8.1, "ωB97M-V in C-PCM": -8.3}}], "another_path": {"mechanism": "direct: no adduct of the new group was found to lie on the path", "points": ["the reactants' complex", {"point": "saddle 2", "what": "Between the two ends of its descents, Si2–O11 forms, Si2–Si3 breaks, H28 moves from O11 to O9 and H30 moves from O7 to O12.", "unstable_mode_per_cm": "67i", "that_mode_mostly_changes": ["Si2–Si3"], "free_energy_at_25_C_kJ_per_mol": {"ωB97M-V": 154.7, "PBE0-D3(BJ)": 153.6, "r²SCAN-D4": 152.3, "LC-ωPBE-D3(BJ)": 164.7, "ωB97M-V in C-PCM": 161.2}, "energy_without_thermal_terms_by_ωB97M-V_kJ_per_mol": 104.5, "centre": "Si2", "centre's_charge": 0.81, "centre's_neighbours": [{"atoms": "Si2–Si3", "group": "SiH₃, which leaves", "length_ang": 3.592, "bond_order": 0.06, "charge": -0.26}, {"atoms": "Si2–Si1", "group": "SiH₃", "length_ang": 2.352, "bond_order": 0.97, "charge": 0.33, "angle_from_the_leaving_atom": 70}, {"atoms": "Si2–O11", "group": "OH", "length_ang": 1.703, "bond_order": 0.67, "charge": -0.86, "hydrogen_bonds_accepted": 1, "angle_from_the_leaving_atom": 167}, {"atoms": "Si2–H16", "group": "H", "length_ang": 1.472, "bond_order": 0.93, "charge": -0.14, "angle_from_the_leaving_atom": 69}, {"atoms": "Si2–H17", "group": "H", "length_ang": 1.485, "bond_order": 0.92, "charge": -0.15, "angle_from_the_leaving_atom": 84}], "other_changing_bonds": [{"atoms": "O7–H30", "length_ang": 1.469, "bond_order": 0.21}, {"atoms": "O12–H30", "length_ang": 1.04, "bond_order": 0.62}]}, {"point": "intermediate 1", "what": "an intermediate with the bond broken and a new group on the centre", "molecules": "H₃PO₄ + Si₂H₆O + SiH₃⁻ + H₃O⁺ + 2 H₂O", "free_energy_at_25_C_kJ_per_mol": {"ωB97M-V": 133.7, "PBE0-D3(BJ)": 129.6, "r²SCAN-D4": 127.9, "LC-ωPBE-D3(BJ)": 142.8, "ωB97M-V in C-PCM": 137.4}, "energy_without_thermal_terms_by_ωB97M-V_kJ_per_mol": 86.0, "centre": "Si2", "centre's_charge": 0.83, "centre's_neighbours": [{"atoms": "Si2–Si3", "group": "SiH₃, which leaves", "length_ang": 3.967, "bond_order": 0, "charge": -0.21}, {"atoms": "Si2–Si1", "group": "SiH₃", "length_ang": 2.35, "bond_order": 0.97, "charge": 0.34, "angle_from_the_leaving_atom": 78}, {"atoms": "Si2–O10", "group": "OH", "length_ang": 1.68, "bond_order": 0.71, "charge": -0.86, "hydrogen_bonds_accepted": 1, "angle_from_the_leaving_atom": 54}, {"atoms": "Si2–H16", "group": "H", "length_ang": 1.486, "bond_order": 0.91, "charge": -0.16, "angle_from_the_leaving_atom": 85}, {"atoms": "Si2–H17", "group": "H", "length_ang": 1.483, "bond_order": 0.94, "charge": -0.14, "angle_from_the_leaving_atom": 158}]}, {"point": "saddle 3", "what": "Between the two ends of its descents, H23 moves from O5 to O10, H27 moves from O10 to Si3 and H30 moves from O12 to O7.", "unstable_mode_per_cm": "820i", "that_mode_mostly_changes": ["O10–H23", "O5–H23", "Si3–H27", "O10–H27"], "free_energy_at_25_C_kJ_per_mol": {"ωB97M-V": 147.3, "PBE0-D3(BJ)": 143.3, "r²SCAN-D4": 136.5, "LC-ωPBE-D3(BJ)": 153.7, "ωB97M-V in C-PCM": 152.6}, "energy_without_thermal_terms_by_ωB97M-V_kJ_per_mol": 110.1, "centre": "Si2", "centre's_charge": 0.82, "centre's_neighbours": [{"atoms": "Si2–Si3", "group": "SiH₃, which leaves", "length_ang": 3.703, "bond_order": 0, "charge": -0.11}, {"atoms": "Si2–Si1", "group": "SiH₃", "length_ang": 2.353, "bond_order": 0.97, "charge": 0.35, "angle_from_the_leaving_atom": 78}, {"atoms": "Si2–O11", "group": "OH", "length_ang": 1.696, "bond_order": 0.69, "charge": -0.86, "hydrogen_bonds_accepted": 1, "angle_from_the_leaving_atom": 152}, {"atoms": "Si2–H16", "group": "H", "length_ang": 1.476, "bond_order": 0.93, "charge": -0.15, "angle_from_the_leaving_atom": 52}, {"atoms": "Si2–H17", "group": "H", "length_ang": 1.486, "bond_order": 0.92, "charge": -0.15, "angle_from_the_leaving_atom": 91}], "other_changing_bonds": [{"atoms": "Si3–H27", "length_ang": 1.992, "bond_order": 0.4}, {"atoms": "O5–H23", "length_ang": 1.137, "bond_order": 0.49}, {"atoms": "O7–H30", "length_ang": 1.425, "bond_order": 0.24}, {"atoms": "O10–H23", "length_ang": 1.292, "bond_order": 0.34}, {"atoms": "O10–H27", "length_ang": 1.125, "bond_order": 0.52}, {"atoms": "O12–H30", "length_ang": 1.056, "bond_order": 0.59}]}, "the products' complex"], "barrier_at_25_C_kJ_per_mol": {"ωB97M-V": 154.7, "PBE0-D3(BJ)": 153.6, "r²SCAN-D4": 152.3, "LC-ωPBE-D3(BJ)": 164.7, "ωB97M-V in C-PCM": 161.2}}, "net_reaction": {"about": "That bond's reaction with the neutral reagent, between separate molecules in the continuum with no explicit water, each at 1 mol/L but for water, which is pure. Against eight measured equilibria, ωB97M-V's net reactions are 28 kJ/mol (109%) too favourable for the four in which HF replaces a borate's OH, and 6 (47%) off on average for the rest.", "smiles": "O + [SiH3][SiH2][SiH3] >> O[SiH2][SiH3] + [SiH4]", "free_energy_at_25_C_kJ_per_mol": {"ωB97M-V": -72.9, "PBE0-D3(BJ)": -51.1, "r²SCAN-D4": -63.9, "LC-ωPBE-D3(BJ)": -58.8, "CCSD(T)": -66.5, "ωB97M-V in C-PCM": -77.0}, "energy_without_thermal_terms_by_ωB97M-V_kJ_per_mol": -57.0}, "other_saddles_or_held_points": {"about": "These are the structures' own B3LYP-D4 energies, with no thermal terms, above the reactants' complex. None is on the paths above.", "list": [{"between": ["the reactants' complex", "an adduct"], "is_a_saddle": true, "energy_kJ_per_mol": 116.6, "changing_bonds_ang": ["Si–O 2.00", "O–H 1.19", "O–H 1.49", "O–H 1.04", "O–H 1.24"]}, {"between": ["intermediate 1", "an adduct"], "is_a_saddle": true, "energy_kJ_per_mol": 144.8, "changing_bonds_ang": ["Si–Si 2.70"]}]}, "starts_in_the_search": 8104, "series": ["Si–SiH₃, with H or SiH₃ on the centre, in which what changes is the number of SiH₃ groups on the centre", "Si(SiH₃)–SiH₃, with H or OH on the centre, in which what changes is the number of OH groups on the centre", "Si(SiH₃)–SiH₃, with H or F on the centre, in which what changes is the number of F groups on the centre", "MH₂ with two M′H₃ groups, one of which leaves, in which what changes is the elements M and M′", "SiH₂(SiH₃)–SiH₃ with each etchant"], "structures_ang": {"the separate cluster": ["Si 0.111 -1.782 0.814", "Si -0.860 0.305 0.353", "Si 0.521 1.559 -1.073", "H 0.327 -2.533 -0.451", "H 1.427 -1.596 1.481", "H -0.759 -2.597 1.703", "H -2.189 0.105 -0.289", "H -1.071 1.049 1.626", "H -0.070 2.893 -1.359", "H 0.709 0.839 -2.360", "H 1.854 1.757 -0.445"], "the reactants' complex": ["Si 1.555 -2.334 -1.949", "Si 1.670 -1.935 0.366", "Si -0.379 -2.374 1.421", "O 0.603 1.045 3.028", "O 0.007 0.468 -1.266", "P 0.004 1.815 -0.445", "O -0.900 2.844 -1.209", "O -0.751 1.547 0.904", "O 1.393 2.318 -0.304", "O -3.293 2.022 -1.728", "O -2.374 -0.583 -1.790", "O 2.884 2.006 1.950", "H 0.154 -2.293 -2.438", "H 2.098 -3.687 -2.250", "H 2.357 -1.340 -2.709", "H 2.686 -2.850 0.962", "H 2.108 -0.546 0.646", "H -0.306 -2.038 2.870", "H -0.708 -3.820 1.296", "H -1.488 -1.592 0.821", "H 1.510 1.351 2.762", "H 0.700 0.115 3.284", "H -0.885 0.048 -1.447", "H -1.862 2.555 -1.393", "H -0.202 1.278 1.727", "H -3.910 2.166 -0.993", "H -3.135 1.049 -1.751", "H -2.653 -1.220 -1.112", "H -2.410 -1.069 -2.631", "H 2.399 2.169 1.102", "H 3.127 2.885 2.278"], "saddle 1": ["Si 0.970 -0.826 2.758", "Si -0.855 -1.330 1.391", "Si 0.693 -3.751 0.839", "O -1.318 5.140 -1.412", "O 1.273 1.171 -0.039", "P 0.066 1.984 -0.388", "O -0.792 1.340 -1.539", "O 0.508 3.415 -0.820", "O -0.936 2.207 0.788", "O 1.806 -1.085 -0.947", "O -1.885 0.046 1.792", "O 0.290 -0.630 -3.013", "H 2.262 -0.832 2.029", "H 0.844 0.499 3.437", "H 1.046 -1.855 3.831", "H -0.792 -1.165 -0.075", "H -1.704 -2.468 1.821", "H 0.732 -4.435 2.187", "H 1.996 -4.272 0.255", "H -0.291 -4.641 0.107", "H -1.919 5.292 -0.664", "H -1.892 4.822 -2.129", "H 1.614 -0.137 -0.524", "H 1.408 -1.788 -0.349", "H -0.232 4.079 -1.050", "H -0.376 -1.294 -3.260", "H 1.260 -1.071 -1.799", "H -1.355 1.361 1.202", "H -2.817 -0.036 1.532", "H -0.354 0.657 -2.123", "H 0.748 -0.396 -3.837"], "the products' complex": ["Si 0.924 -2.209 1.641", "Si -1.375 -1.756 1.418", "Si 0.603 -3.051 -2.650", "O -1.382 3.597 -0.022", "O 1.165 0.393 -1.002", "P 0.153 1.025 -2.033", "O 0.165 2.581 -1.812", "O 0.505 0.664 -3.423", "O -1.284 0.507 -1.649", "O -0.771 1.924 2.045", "O -1.679 -0.230 0.810", "O 1.810 1.650 1.239", "H 1.612 -1.080 2.321", "H 1.580 -2.444 0.331", "H 1.093 -3.431 2.474", "H -2.028 -1.891 2.749", "H -2.017 -2.699 0.472", "H 1.908 -2.360 -2.532", "H 0.199 -3.107 -4.077", "H 0.731 -4.435 -2.126", "H -1.261 3.052 0.794", "H -2.314 3.487 -0.269", "H 1.372 0.905 -0.165", "H 0.206 1.866 1.914", "H -0.427 -2.328 -1.872", "H 2.315 2.469 1.099", "H -0.920 2.084 2.990", "H -1.431 0.220 -0.690", "H -1.374 0.558 1.346", "H -0.462 2.962 -1.097", "H 2.385 1.078 1.774"], "saddle 2": ["Si -1.852 -1.293 0.425", "Si -0.803 -0.578 2.404", "Si 0.983 -3.360 0.999", "O 0.748 -0.695 -3.101", "O 1.293 1.726 0.428", "P 0.060 2.634 0.160", "O -0.962 2.051 -0.752", "O 0.581 3.995 -0.449", "O -0.511 3.040 1.561", "O 1.742 -0.572 -0.591", "O -1.423 0.947 2.842", "O -0.795 1.247 -3.123", "H -2.140 -2.750 0.467", "H -3.173 -0.595 0.354", "H -1.109 -0.965 -0.811", "H 0.641 -0.299 2.333", "H -1.087 -1.523 3.513", "H 2.313 -4.013 1.366", "H 0.417 -4.494 0.153", "H 0.247 -3.692 2.291", "H 1.161 -0.694 -2.194", "H 1.483 -0.607 -3.729", "H 1.408 0.804 -0.020", "H 2.710 -0.660 -0.610", "H 1.293 4.442 0.042", "H -0.440 1.962 -3.681", "H 1.421 -1.379 -0.049", "H -0.878 2.269 2.105", "H -2.384 1.028 2.962", "H -0.839 1.601 -2.145", "H -0.109 0.426 -3.150"], "intermediate 1": ["Si -2.097 1.253 1.126", "Si -2.736 -0.284 -0.533", "Si -0.539 2.300 -2.590", "O 1.598 -0.566 2.806", "O -0.067 -2.806 -1.235", "P 1.064 -2.545 -0.191", "O 2.154 -1.633 -0.631", "O 1.700 -3.967 0.075", "O 0.311 -2.064 1.094", "O -1.468 -0.675 -1.563", "O 1.945 1.793 1.388", "O 1.874 0.889 -0.997", "H -3.244 1.451 2.054", "H -0.944 0.735 1.905", "H -1.730 2.569 0.544", "H -3.880 0.245 -1.321", "H -3.138 -1.575 0.076", "H -0.179 3.681 -2.077", "H -0.291 2.506 -4.072", "H -2.051 2.421 -2.569", "H 1.086 -0.464 3.626", "H 2.453 -0.934 3.083", "H 0.840 -1.515 1.760", "H 1.933 -0.126 -0.894", "H 1.089 -4.655 0.391", "H -0.913 0.103 -1.864", "H -0.643 -1.986 -1.419", "H 1.796 1.004 1.961", "H 1.222 2.406 1.595", "H 0.992 1.150 -1.482", "H 1.862 1.291 -0.046"], "saddle 3": ["Si -2.142 -1.240 0.371", "Si -1.068 -0.594 2.362", "Si 1.363 -2.996 0.937", "O 0.748 -0.711 -3.123", "O 1.681 1.591 0.362", "P 0.369 2.375 0.280", "O -0.766 1.662 -0.390", "O 0.785 3.724 -0.447", "O -0.052 2.842 1.723", "O 2.109 -0.507 -0.783", "O -1.532 0.970 2.825", "O -1.022 1.015 -2.771", "H -2.794 -2.564 0.564", "H -3.211 -0.261 0.033", "H -1.204 -1.346 -0.770", "H 0.395 -0.441 2.236", "H -1.388 -1.523 3.475", "H 2.115 -3.262 2.229", "H 1.331 -4.410 0.380", "H -0.051 -2.949 1.508", "H 1.302 -0.661 -2.299", "H 1.348 -0.510 -3.859", "H 1.851 0.605 -0.179", "H 3.069 -0.553 -0.931", "H 0.065 4.372 -0.550", "H -0.870 1.788 -3.342", "H 1.862 -1.414 -0.166", "H -0.650 2.188 2.203", "H -2.477 1.188 2.862", "H -0.900 1.321 -1.767", "H -0.267 0.301 -2.973"]}, "run_times": ["search by a learned potential (OrbMol-v2) plus a model of solvation (31 atoms): 962 s on 32 vCPUs (AMD EPYC).", "convergence of saddles, with the descents to their ends, by B3LYP-D4 in C-PCM water, in PySCF, 5 runs (31 atoms): 579 to 1,787 s each on 16 vCPUs (AMD EPYC, Intel Xeon).", "relaxation of the lowest candidates by B3LYP-D4 in C-PCM water, in PySCF, 3 runs (31 atoms): 571 to 744 s each on 16 vCPUs (AMD EPYC, Intel Xeon).", "vibrations by B3LYP-D4 in C-PCM water, in PySCF, 6 runs (31 atoms): 565 to 887 s each on 32 vCPUs (AMD EPYC, Intel Xeon).", "def2-TZVPD single points in PySCF, in four functionals in SMD water, and in ωB97M-V also in C-PCM and a vacuum, 9 runs (31 atoms): 597 to 1,173 s each on 8 vCPUs (AMD EPYC, Intel Xeon).", "search by a learned potential (OrbMol-v2) plus a model of solvation, 2 runs (11 to 20 atoms): 46 to 636 s each on 16 vCPUs (AMD EPYC, Intel Xeon).", "relaxation of the lowest candidates by B3LYP-D4 in C-PCM water, in PySCF, 4 runs (3 to 11 atoms): 15 to 43 s each on 4 vCPUs (AMD EPYC).", "vibrations by B3LYP-D4 in C-PCM water, in PySCF, 4 runs (3 to 11 atoms): 7 to 121 s each on 4 vCPUs (AMD EPYC).", "relaxation of the lowest candidates by B3LYP-D4 in C-PCM water, in PySCF (20 atoms): 182 s on 8 vCPUs (AMD EPYC).", "vibrations by B3LYP-D4 in C-PCM water, in PySCF (20 atoms): 343 s on 16 vCPUs (AMD EPYC).", "search by a learned potential (OrbMol-v2) plus a model of solvation, 3 runs (3 to 9 atoms): 10 to 26 s each on 4 vCPUs (AMD EPYC).", "def2-TZVPD single points in PySCF, in four functionals in SMD water, and in ωB97M-V also in C-PCM and a vacuum, 5 runs (3 to 20 atoms): 18 to 464 s each on 4 vCPUs (AMD EPYC, Intel Xeon)."]}